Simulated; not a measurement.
{"formula": "BaPtSi3", "space_group": "I4mm", "property": "relaxed structure and formation energy", "method": {"name": "r²SCAN", "program": "dft", "known_error": "On alloys and other crystals with few anions or none in our tests, it missed measured formation enthalpies by 0.05 eV per atom and volumes by 1.5% on average."}, "notes": ["A learned potential took the relaxation's first steps, and DFT finished it. No distortion of lower symmetry was looked for, except any that an order of spins or orbitals brings, so the crystal may be unstable against one.", "The values with spin–orbit coupling rest on a further run, with no atom moved. All the others leave it out.", "The hull is built from a list of measured and predicted phases of these elements, in the same method. Most of those were relaxed by a learned potential and then loosely by DFT, which in a few left the potential's cell as it was.", "In our tests the cohesive energies of 22 transition metals missed by 0.4 eV per atom on average, and a compound carries its elements' errors in proportion.", "The states at the Fermi level are averaged over about 0.1 eV.", "A label such as Si1 counts that element's sites, in the structure's order.", "The formation energy is relative to bcc Ba, fcc Pt and diamond Si.", "Our list of phases has no other structure of this formula, so none was compared."], "values": {"formation_energy_eV_per_atom": -0.643, "energy_above_hull_meV_per_atom": 14, "cohesive_energy_eV_per_atom": 4.99, "band_gap_eV": 0.0, "states_at_fermi_level_per_eV_per_atom": 0.33, "unenhanced_sommerfeld_coefficient_mJ_per_K2_per_mol_of_atoms": 0.77, "density_g_per_cm3": 7.01, "volume_Å3_per_atom": 19.73, "magnetic_order": "none", "formation_energy_with_spin_orbit_eV_per_atom": -0.639, "band_gap_with_spin_orbit_eV": 0.0, "states_at_fermi_level_with_spin_orbit_per_eV_per_atom": 0.32, "dimensions_of_bonding": 3, "is_polar": true, "nearest_neighbours_Å": {"Pt–Si": 2.46, "Ba–Si": 3.31}, "neighbours": {"Ba": "12 Si (8 at 3.31 and 4 at 3.40 Å) and 5 Pt (4 at 3.47 and 1 at 3.54 Å) [1 more Si at 3.96 Å]", "Pt": "5 Si (4 at 2.46 and 1 at 2.58 Å) and 5 Ba (4 at 3.47 and 1 at 3.54 Å)", "Si1": "1 Pt at 2.58 Å, 4 Si at 2.61 Å and 4 Ba at 3.31 Å [1 more Ba at 3.96 Å]", "Si2": "2 Pt at 2.46 Å, 2 Si at 2.61 Å and 4 Ba (2 at 3.31 and 2 at 3.40 Å) [4 more Si at 3.13 Å]"}, "lowest_mixture_of_other_formulas": [{"formula": "BaPt2Si2", "space_group": "C2/c", "share_of_atoms": 0.444, "formation_energy_eV_per_atom": -1.036, "structure_is_by_analogy": true}, {"formula": "Ba8Pt3Si43", "space_group": "R32", "share_of_atoms": 0.4, "formation_energy_eV_per_atom": -0.315, "structure_is_by_analogy": true}, {"formula": "BaSi2", "space_group": "Pnma", "share_of_atoms": 0.156, "formation_energy_eV_per_atom": -0.456, "structure_is_from": "the Materials Project"}], "energy_above_that_mixture_meV_per_atom": 14}, "measured": ["The measured Debye temperature is 370 K, from the low-temperature heat capacity (Zeiringer, thesis, 2015).", "The measured superconducting critical temperature is 2.25 K, on a polycrystal (Bauer et al., Physical Review B, 2009).", "Measured: Sommerfeld coefficient 1.14 mJ/(K²·mol of atoms) (BaNiSn3 type, heat capacity).", "Measured: band gap 0 eV (BaNiSn3 type, a metal, no gap)."], "structure": {"cell": {"a": 4.424, "c": 10.08}, "sites": [["Ba", "2a", 0, 0, 0], ["Pt", "2a", 0, 0, 0.3513], ["Si", "2a", 0, 0, 0.6074], ["Si", "4b", 0, 0.5, 0.2444]], "relaxed_in": "r²SCAN", "before_relaxation": {"source": "a calculated one from the Materials Project", "space_group": "I4mm", "cell": {"a": 4.436, "c": 10.111}, "sites": [["Ba", "2a", 0, 0, 0], ["Pt", "2a", 0, 0, 0.3507], ["Si", "2a", 0, 0, 0.6074], ["Si", "4b", 0, 0.5, 0.2451]]}}, "notes_on_the_results": {"notes": ["The relaxed crystal is itself among the listed phases, one from the Materials Project, and the Materials Project or the COD lists a sample in its space group.", "No moments survive from a start with parallel spins."]}, "run_times": {"relaxation_and_ground_state": ["r²SCAN single point, 4 runs (5 atoms): from 3 s (400 k-points, light settings) to 9 s (5×5×5 k-mesh, spin-polarised) on 4 vCPUs (AMD EPYC), summing to 26 s.", "r²SCAN relaxation (5 atoms, 400 k-points, 5 steps): 20 s on 4 vCPUs (AMD EPYC).", "r²SCAN single point with band energies (5 atoms, 512 k-points, bands at 199 k-points): 13 s on 4 vCPUs (AMD EPYC).", "r²SCAN single point with density of states (5 atoms, 243 k-points, 1,944-point k-mesh for the density of states): 8 s on 4 vCPUs (AMD EPYC).", "r²SCAN+SOC single point with density of states (5 atoms, 243 k-points, 1,944-point k-mesh for the density of states): 22 s on 16 vCPUs (Intel Xeon).", "Together these used 10 vCPU-minutes."]}}